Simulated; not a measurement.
{"film": "amorphous Ga–Zn oxide (Ga:Zn = 1:2)", "defect": "an oxygen vacancy", "method": "Plane-wave PAW DFT in VASP 6.6.1, with the potentials In_d, Ga_d_GW, Zn, O and H, at 450 eV, in a periodic amorphous cell of about 72 metal atoms, made self-consistent at the one k-point (¼, ¼, ¼). Each run begins with a rough one in PBEsol, which in a charged cell gives a BRMIX warning, as it starts from neutral atoms. Every run is a single point at a structure that r²SCAN relaxed in our DFT code, in a cell that a learned potential had quenched. A defect's structure is a minimum from a search about one site. It needn't be the lowest there, nor its charge the stable one. The cell has one defect for about 100 O, and a uniform background cancels any charge. Its O are matched to the perfect film's by the least movement, which also names any vacant site, and a distance from the defect is from the nearest of that site and its H. r²SCAN and LAK are meta-GGAs, and HSE06 is a screened hybrid. A hyperfine coupling, as ESR or ENDOR sees it, is between the cell's one unpaired electron and a nucleus, with the atoms at rest, scalar relativity and no spin–orbit coupling. It has an isotropic (Fermi contact) part and a dipolar one, and its principal values include both. The core's polarisation is included for O, and left out for the metals. The nuclear g-factors are 5.586 for ¹H, −0.758 for ¹⁷O, 1.231 for ¹¹⁵In, 1.344 for ⁶⁹Ga and 0.350 for ⁶⁷Zn, from PySCF's table. An atom's spin is that within its own sphere, so the atoms' spins add up to less than one, and H's small sphere holds only about 37% of a neutral H atom's. The spread is the share of the atoms over which the spin lies, by the participation ratio of their spins' sizes. The pattern's standard deviation is that in field of all the ESR lines together, resolved splittings included, from the couplings of all the cell's In, Ga and H, taken as those isotopes, over all directions, at a g of 2 and in a much greater field. It isn't one line's width, and where one nucleus gives most of it, ESR may see separate lines. In, Ga and Zn count as bonded to O within 2.65, 2.35 and 2.5 Å, and to H within 2.45, 2.2 and 2.25, and H to O within 1.3.", "film's_making": "The film is modelled by 7 cubic, periodic and stoichiometric cells of 156 atoms, with no surface and no hydrogen of their own. A learned potential cooled each from a melt, at 30 K/ps from 1,900 to 700 K, at no pressure. Most compositions were cooled more slowly, but those like this one then tend to crystallise. 1 more of this film's cells was dropped for beginning to crystallise. r²SCAN relaxed the cells to zero pressure, though a cube keeps a shear stress of about 1 GPa, and aged them: it put a vacancy (neutral, and +2) or a proton at each O, or a hydride beside each metal atom, relaxed, undid that and relaxed again, and kept any form that was over 0.04 eV lower with no O–O or metal–metal bond. A wider search can still find lower ones. A sputtered or ALD film isn't made so, and its structure may differ.", "known_errors": "Such a form is almost never the stable one, and many sites have none. Of about 2,100, 99% lay over the mean of the two neighbouring charges in HSE06, and a neutral H atom by 1.7 to 3.2 eV. In eight small radicals in r²SCAN, each element's largest principal values were on average within 3% of those of PySCF with all electrons. In another, whose spin lies in a p orbital of O, r²SCAN's isotropic part there was 50% too large, and HSE06's 4%. At a Zn with spin in its d shell, the core's term that is left out can exceed the isotropic coupling. In six defects' cells in r²SCAN, four k-points moved the largest isotropic coupling by at most 3%, though in three the gap closed, so a larger cell, which wasn't tried, might not hold the electron so. LAK's and HSE06's values are at r²SCAN's structure, and would differ at their own. No second code has repeated a film.", "lab_check": "Against the largest principal values at ten nuclei, of interstitial Zn in ZnSe, H in CaF₂, muonium in MgO and the radicals ZnH, GaO and InO, HSE06's median miss was 5%, with eight within 30%, which passes our bars of 15% and three quarters. r²SCAN's was 5%, and LAK's 6%. But the only Ga and In among them, in GaO and InO, were 46 and 68% too small in HSE06, 30 and 44% in r²SCAN, and 10 and 12% in LAK. We found no measured coupling of a vacancy, or in a film.", "series": "Hyperfine couplings: oxygen vacancies in amorphous Ga–Zn oxide (Ga:Zn = 1:2)", "cell": {"name": "cell 3, site 113", "atoms_with_no_defect": "Ga24 Zn48 O84", "side_Å": 12.61, "film's_density_g/cm³": 5.14}, "charge": "+1", "metals_about_the_vacant_site_in_the_perfect_film": "GaZn3", "atoms_within_4_Å_of_the_defect_or_described_below,_by_their_numbers_in_this_cell,_xyz_in_Å": "the vacant site: 0.00 0.00 0.00; Zn 36: -1.19 -1.62 0.25; Zn 30: 1.58 -1.39 0.05; Zn 54: -0.51 -0.23 2.23; O 138: 1.24 -1.94 -1.70; O 102: -1.42 1.46 2.03; Zn 63: 2.46 1.32 -0.98; O 91: 1.08 1.57 -2.28; O 108: -2.40 -1.41 -1.14; O 134: 1.32 2.24 1.51; Ga 0: -0.56 2.32 -1.87; O 118: 3.05 -0.16 -0.01; O 125: -2.38 -1.00 1.90; Ga 19: -0.41 2.84 1.45; O 82: -0.71 3.23 -0.31; O 129: -2.06 1.32 -2.25; Ga 12: -2.14 -0.54 -2.72; O 83: 2.01 -2.47 1.58; Ga 22: -3.09 0.71 2.09; O 139: -1.38 -3.41 1.01; O 145: 0.39 -0.66 3.75; O 106: -0.64 -0.78 -3.75; Zn 60: 0.11 -2.55 -3.08; Zn 25: 0.44 -3.58 1.72", "electrons": "one more than O²⁻, OH⁻, H⁻ and H₂ need", "spin's_spread": {"r²SCAN": 0.069, "LAK": 0.068, "HSE06": 0.06}, "atom_with_the_most_spin_in_its_sphere": {"r²SCAN": "Zn 36", "LAK": "Zn 36", "HSE06": "Zn 36"}, "nuclei,_which_are_any_H_and_the_atoms_with_the_most_spin_or_contact_density": [{"nucleus": "⁶⁷Zn of atom 36", "neighbours": "O at 1.86, 1.96 and 2.13 Å; nearest metal Zn at 2.51 Å", "from_the_defect_Å": 2.03, "in_the_perfect_film": "O at 1.92, 1.93, 1.99 and 2.05 Å; nearest metal Zn at 2.78 Å", "moved_from_there_Å": 0.3, "spin_in_s,_p_and_d": {"r²SCAN": "0.061 0.061 0.003", "LAK": "0.065 0.066 -0.002", "HSE06": "0.067 0.064 0.003"}, "isotropic_coupling_MHz": {"r²SCAN": 276, "LAK": 280, "HSE06": 292}, "principal_values_MHz": {"r²SCAN": [263, 266, 297], "LAK": [267, 270, 303], "HSE06": [279, 282, 315]}}, {"nucleus": "⁶⁷Zn of atom 54", "neighbours": "O at 1.82, 1.93 and 2.05 Å; nearest metal Zn at 2.51 Å", "from_the_defect_Å": 2.3, "in_the_perfect_film": "O at 1.84, 1.96, 1.97 and 2.17 Å; nearest metal Ga at 2.71 Å", "moved_from_there_Å": 1.0, "spin_in_s,_p_and_d": {"r²SCAN": "0.020 0.037 0.017", "LAK": "0.019 0.039 0.016", "HSE06": "0.022 0.040 0.014"}, "isotropic_coupling_MHz": {"r²SCAN": 86, "LAK": 81, "HSE06": 94}, "principal_values_MHz": {"r²SCAN": [76, 81, 103], "LAK": [70, 75, 98], "HSE06": [84, 88, 111]}}, {"nucleus": "¹⁷O of atom 125", "neighbours_(and_how_many_O_each_metal_has)": "Ga at 1.85 Å (4 O), Zn at 1.98 Å (4 O), Zn at 2.05 Å (3 O), Zn at 2.13 Å (3 O)", "from_the_defect_Å": 3.21, "in_the_perfect_film": "Ga at 1.81 Å (4 O), Zn at 1.93 Å (4 O), Zn at 1.96 Å (4 O)", "moved_from_there_Å": 0.29, "spin_in_s,_p_and_d": {"r²SCAN": "0.005 0.059 0.000", "LAK": "0.005 0.058 0.000", "HSE06": "0.005 0.060 0.000"}, "isotropic_coupling_MHz": {"r²SCAN": -44.1, "LAK": -44.8, "HSE06": -44.5}, "principal_values_MHz": {"r²SCAN": [-32.3, -32.4, -67.6], "LAK": [-33.9, -34.3, -66.3], "HSE06": [-32.2, -32.5, -68.7]}}, {"nucleus": "⁶⁷Zn of atom 30", "neighbours": "O at 1.88, 1.91 and 1.92 Å; nearest metal Zn at 2.79 Å", "from_the_defect_Å": 2.1, "in_the_perfect_film": "O at 1.90, 1.91, 1.95 and 2.09 Å; nearest metal Zn at 2.95 Å", "moved_from_there_Å": 0.35, "spin_in_s,_p_and_d": {"r²SCAN": "0.011 0.027 0.024", "LAK": "0.009 0.027 0.023", "HSE06": "0.014 0.030 0.019"}, "isotropic_coupling_MHz": {"r²SCAN": 46.6, "LAK": 37.1, "HSE06": 54.6}, "principal_values_MHz": {"r²SCAN": [36.2, 42.7, 61.0], "LAK": [26.3, 32.4, 52.4], "HSE06": [44.6, 49.9, 69.3]}}, {"nucleus": "¹⁷O of atom 83", "neighbours_(and_how_many_O_each_metal_has)": "Zn at 1.92 Å (3 O), Zn at 1.93 Å (4 O), Zn at 1.96 Å (4 O), Zn at 2.05 Å (5 O)", "from_the_defect_Å": 3.56, "in_the_perfect_film": "Zn at 1.94 Å (4 O), Zn at 1.95 Å (4 O), Zn at 1.96 Å (4 O), Zn at 2.10 Å (5 O)", "moved_from_there_Å": 0.29, "spin_in_s,_p_and_d": {"r²SCAN": "0.004 0.045 0.000", "LAK": "0.004 0.046 0.000", "HSE06": "0.004 0.042 0.000"}, "isotropic_coupling_MHz": {"r²SCAN": -35.1, "LAK": -36.2, "HSE06": -36.4}, "principal_values_MHz": {"r²SCAN": [-26.2, -26.3, -52.8], "LAK": [-27.7, -27.8, -53.0], "HSE06": [-27.7, -27.9, -53.6]}}, {"nucleus": "⁶⁷Zn of atom 25", "neighbours": "O at 1.93, 1.94, 1.96 and 1.97 Å; nearest metal Zn at 2.78 Å", "from_the_defect_Å": 4.0, "in_the_perfect_film": "O at 1.93, 1.94, 1.96 and 1.98 Å; nearest metal Zn at 2.77 Å", "moved_from_there_Å": 0.22, "spin_in_s,_p_and_d": {"r²SCAN": "-0.002 -0.002 0.003", "LAK": "-0.002 -0.002 0.002", "HSE06": "-0.002 -0.002 0.002"}, "isotropic_coupling_MHz": {"r²SCAN": -9.0, "LAK": -9.6, "HSE06": -8.5}, "principal_values_MHz": {"r²SCAN": [-8.5, -8.9, -9.5], "LAK": [-9.2, -9.6, -10.1], "HSE06": [-8.1, -8.4, -9.0]}}], "ESR_pattern's_standard_deviation_mT": {"whole": {"r²SCAN": 1.6, "LAK": 1.5, "HSE06": 1.4}, "without_the_nucleus_that_adds_most": {"r²SCAN": 0.8, "LAK": 0.7, "HSE06": 0.8}}, "run_times": ["r²SCAN single point with spin, and hyperfine couplings, in VASP (155 atoms): 1,240 s on 16 vCPUs (Intel Xeon).", "LAK single point with spin, and hyperfine couplings, in VASP (155 atoms): 2,746 s on 16 vCPUs (AMD EPYC).", "HSE06 single point with spin, and hyperfine couplings, in VASP (155 atoms): 2,485 s on 32 vCPUs (Intel Xeon)."]}